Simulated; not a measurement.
{"formula": "Y2IrGa", "space_group": "P2_1/m", "property": "Bader charges", "method": {"name": "r²SCAN, with Bader's analysis of the density", "program": "our DFT code", "known_error": "In our tests on over 100 crystals, our DFT code's and VASP's mean charges of an element differed by 0.01 e in the median, and by about 0.3 e at most, in perchlorates, where our DFT code's match a calculation with all the electrons."}, "notes": ["A Bader charge is not an oxidation state: in a salt it's usually smaller, and in an alloy it also counts how the atoms share the space.", "Our own script averages the atoms' charges, and gives any maximum of the density on a bond between two like atoms of a non-metal or metalloid to those atoms.", "Electrons between the atoms, as in an electride, count as an atom's unless the density has a maximum there.", "The values leave out spin–orbit coupling."], "structure": {"cell": {"a": 5.825, "b": 4.282, "c": 7.729, "beta": 110.79}, "sites": [["Y", "2e", 0.1813, 0.25, 0.4136], ["Y", "2e", 0.7301, 0.25, 0.938], ["Ir", "2e", 0.149, 0.25, 0.7842], ["Ga", "2e", 0.628, 0.25, 0.2895]], "relaxed_in": "r²SCAN", "starting_structure": "a calculated one from the Alexandria database"}, "values": {"mean_charges_e": {"Y": 1.61, "Ir": -2.3, "Ga": -0.92}, "mean_basin_volumes_Å3": {"Y": 16.4, "Ir": 32.1, "Ga": 25.2}}, "ground_state": {"method": "r²SCAN", "program": "our DFT code", "energy_above_hull_meV_per_atom": 35, "magnetic_order": "none"}, "run_times": {"this_property": ["Our DFT code, r²SCAN single point with Bader charges (8 atoms, 490 k-points): 14 s on 16 vCPUs (AMD EPYC)."]}}